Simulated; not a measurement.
{"formula": "Sr3Pd4Al4", "space_group": "Immm", "property": "electric field gradients and quadrupole couplings", "method": {"name": "r²SCAN", "program": "our DFT code", "known_error": "In our tests on 74 crystals, 83 quadrupole couplings of various elements lay typically 10% from the measured ones, and within 25% four times in five, though small ones can be far off."}, "notes": ["The gradients are for atoms at rest. Vzz is the tensor's principal value of largest size. A coupling is the size of eQVzz/h, for the isotope's tabulated quadrupole moment Q (Stone, IAEA, INDC(NDS)-0833, 2021). A site's number counts its element's sites in the structure's order."], "caution": "Some of these results are doubtful; see the notes after them.", "structure": {"cell": {"a": 4.323, "b": 7.436, "c": 14.39}, "sites": [["Sr", "2a", 0, 0, 0], ["Sr", "4j", 0.5, 0, 0.3832], ["Pd", "4h", 0, 0.2104, 0.5], ["Pd", "4i", 0, 0, 0.2184], ["Al", "8l", 0, 0.3089, 0.3193]], "relaxed_in": "r²SCAN", "starting_structure": "a calculated one from the Alexandria database"}, "values": {"sites": {"Sr1": {"Vzz_1e21_V_per_m2": 1.96, "asymmetry": 0.55, "isotope": "87Sr", "quadrupole_coupling_size_MHz": 14.5, "highest_NQR_line_MHz": 2.35}, "Sr2": {"Vzz_1e21_V_per_m2": -6.41, "asymmetry": 0.37, "isotope": "87Sr", "quadrupole_coupling_size_MHz": 47.2, "highest_NQR_line_MHz": 7.78}, "Pd1": {"Vzz_1e21_V_per_m2": -13.2, "asymmetry": 0.96, "isotope": "105Pd", "quadrupole_coupling_size_MHz": 211, "highest_NQR_line_MHz": 56.3}, "Pd2": {"Vzz_1e21_V_per_m2": 9.56, "asymmetry": 0.32, "isotope": "105Pd", "quadrupole_coupling_size_MHz": 153, "highest_NQR_line_MHz": 44.9}, "Al": {"Vzz_1e21_V_per_m2": 1.09, "asymmetry": 0.69, "Vzz_axis": "at 82° to its shortest bond (to Pd)", "isotope": "27Al", "quadrupole_coupling_size_MHz": 3.86, "highest_NQR_line_MHz": 1.08}}}, "ground_state": {"method": "r²SCAN", "program": "our DFT code", "energy_above_hull_meV_per_atom": 52, "magnetic_order": "none"}, "notes_on_the_results": {"notes": ["By Löwdin's projections, Al's p orbital along the axis of Vzz holds 0.68 electrons, and the two across it 0.74 each on average. These counts move charge from anions to cations, so they compare only between sites with like neighbours, and to about 0.03 electron. In our tests an imbalance of under 0.2 electron followed the gradient poorly.", "The gradient at Pd1 and Pd2 is what is left of large parts that cancel. In our repeats of gradients over 0.3 × 10²¹ V/m² that passed our other checks, our DFT code's and VASP's sizes differed by over a quarter at 3 of 36 sites of Pd and 12 of 55 of Pt.", "At Sr1, Sr2, Pd1 and Pd2, a coarser mesh of k-points may change the gradient by up to a quarter, or by 0.04 × 10²¹ V/m² where it is small.", "Where the asymmetry is near 1, Vzz's sign and axis say little."]}, "run_times": {"this_property": ["Our DFT code, r²SCAN single point with electric field gradients, 2 runs (11 atoms): 7 s (432 k-points) and 11 s (960 k-points) on 16 vCPUs (AMD EPYC).", "Our DFT code, r²SCAN single point (11 atoms, 432 k-points): 11 s on 16 vCPUs (AMD EPYC).", "Together these used 7.7 vCPU-minutes."]}}